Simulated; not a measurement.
{"formula": "MnCoRhSb", "space_group": "F-43m", "property": "magnetic moments under pressure", "method": {"name": "r²SCAN, from cells of slightly less and more volume with the shape and atoms relaxed, at 0 K", "program": "dft", "known_error": "In our tests of r²SCAN on three strongly magnetic metals, the net moment's fall with pressure was within 12% of the measured one in two of them, but three times too small in YFe₂, and in 29 crystals whose d ln m/d ln V was 1 or more, another meta-GGA found no magnetic order in half, and typically differed by a factor of two in the rest."}, "notes": ["The values leave out spin–orbit coupling.", "The remaining notes are on the crystal's structure and ground state.", "r²SCAN puts the magnetic metals Cr, Fe and Co too low in energy beside many of their compounds, so one that has been made can seem unstable, most of all where that element is among its competing phases.", "r²SCAN can give a metal moments that are too large, or that the real one lacks, and can choose the wrong order."], "structure": {"cell": {"a": 6.168}, "sites": [["Mn", "4a", 0, 0, 0], ["Co", "4c", 0.25, 0.25, 0.25], ["Rh", "4d", 0.75, 0.75, 0.75], ["Sb", "4b", 0.5, 0.5, 0.5]], "relaxed_in": "r²SCAN", "starting_structure": "a calculated one from the Open Quantum Materials Database"}, "values": {"log_moment_slope_with_log_volume": 0.16, "hydrostatic_bulk_modulus_GPa": 172}, "ground_state": {"method": "r²SCAN", "program": "dft", "energy_above_hull_meV_per_atom": 49, "magnetic_order": "ferromagnetic"}, "notes_on_the_results": {"notes": ["With 2% less and more volume (steps of 0.02 in ln V), and the shape and atoms relaxed, in the same magnetic order, the pressure changes by +3.61 and −3.25 GPa, which is a bulk modulus of 172 GPa.", "The integral of the spin density's size, which is 1.59 μB per atom, changes by −0.32% when squeezed and by +0.33% when stretched, so d ln m/d ln V is 0.16. The net moment doesn't change."]}, "run_times": {"this_property": ["r²SCAN relaxation in a fixed cell, 3 runs (4 atoms, 15×15×15 k-mesh, spin-polarised, 1 step): 8 to 11 s each on 16 vCPUs, summing to 28 s."]}}